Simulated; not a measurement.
{"formula": "PdCuSi", "space_group": "P4/nmm", "property": "plasma frequency and Fermi velocity", "method": {"name": "r²SCAN", "program": "The DFT code and BoltzTraP2 26.3.1", "known_error": "In our tests on 28 metals, its plasma frequencies missed the measured ones by 13% in the median and were mostly too high, most of all in the magnets Fe and FeSn, at 1.7 and 2.6 times the measured."}, "notes": ["BoltzTraP2 interpolated the bands from 224 irreducible k-points. The sums over the Fermi surface are at 300 K, without spin–orbit coupling. The plasma frequency is Drude's, unscreened. All electrons are taken to have one mean free path λ, which isn't calculated. Correlations that make electrons heavier are left out."], "structure": {"origin_choice": 2, "cell": {"a": 3.558, "c": 6.322}, "sites": [["Pd", "2c", 0.25, 0.25, 0.3607], ["Cu", "2a", 0.75, 0.25, 0], ["Si", "2c", 0.25, 0.25, 0.7378]], "relaxed_in": "r²SCAN", "starting_structure": "a calculated one from the Alexandria database"}, "values": {"plasma_frequency_eV": 6.04, "rms_fermi_velocity_1e5_m_per_s": 7.4, "resistivity_times_mean_free_path_1e-16_ohm_m2": 10.9, "lowest_plasma_frequency_eV": 5.86, "highest_plasma_frequency_eV": 6.37, "resistivity_times_mean_free_path_along_best_axis_1e-16_ohm_m2": 10.4, "resistivity_times_mean_free_path_along_worst_axis_1e-16_ohm_m2": 11.2}, "ground_state": {"method": "r²SCAN", "program": "dft", "energy_above_hull_meV_per_atom": 103, "magnetic_order": "none"}, "notes_on_the_results": {"notes": ["The plasma frequency is 5.86 eV in the ab plane and 6.37 along c, with a root mean square of 6.04. On their own k-mesh, these sums have 0.34 states per eV and atom at the Fermi level.", "The resistivity times λ is 11.2 × 10⁻¹⁶ Ω m² in the ab plane and 10.4 along c, with a harmonic mean of 10.9."]}, "run_times": {"this_property": ["r²SCAN single point with band energies, 3 runs (6 atoms, 512 k-points): from 14 s (bands at 105 k-points) to 21 s (bands at 320 k-points) on 4 vCPUs (Intel Xeon), summing to 51 s.", "BoltzTraP2, band interpolation and Boltzmann transport, 2 runs (6 atoms, 5 bands): 13 s (105 irreducible k-points) and 15 s (224 irreducible k-points) on 4 vCPUs (AMD EPYC).", "Together these used 5.3 vCPU-minutes."]}}